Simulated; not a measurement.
{"formula": "La6RuSb2", "space_group": "P-62m", "property": "orbital make-up of the electronic states", "method": {"name": "r²SCAN+rVV10, with Löwdin's projections of the states", "program": "our DFT code", "known_error": "In our tests on 61 crystals, our DFT code and VASP agreed within 0.05 eV on a centre and 1 point on a share nine times in ten, but another choice of orbitals often changes a share by 10 to 60% of itself, and typically moves a centre by 0.1 eV, or by 0.3 for an early metal's d and 0.7 for a metal's p."}, "notes": ["Our DFT code projects the states on free atoms' orbitals, made orthogonal by Löwdin's method, and our own script averages over energy, so counts and shares are approximate.", "A shell's centre is the mean energy of the middle 80% of its filled states, over all its element's atoms, and its marks are the means around their 10% and 90% points. Its count includes its share of the bonds, so a formally empty shell has one too.", "Energies are from the Fermi level, and states are counted down to −12 eV, or −17 for La 5d, Sb 5s and Sb 5p. A shell may have gaps between its marks, so its centre is a mean and needn't be a level. Weight in a distant band can pull a mark far out, and the centre too.", "Densities of states are of both spins, and are converged to about 5%, except beside narrow peaks and in dips. Those at the Fermi level are averaged over about 0.1 eV, so beside a steep edge they take in its tail.", "The rest of the states lies in shells that aren't named, such as most elements' outer s, or in no orbital, as between the atoms. Most metals' empty p shells aren't projected on, so their neighbours' counts and shares take in part of that weight.", "The d shell of La is wide enough to take in part of the neighbours' states, so its weight in the filled states and at the Fermi level can be too high.", "The f shell of La is empty in the free atom, so its count is mixed in from other states, and its weight in the filled states and at the Fermi level depends much on the projection.", "These states are calculated without spin–orbit coupling, which would split Sb 5p.", "The remaining notes are on the crystal's structure and ground state.", "r²SCAN+rVV10 can give a metal moments that are too large, or that the real one lacks, and can choose the wrong order."], "caution": "The crystal's structure or ground state is in some doubt; see the notes after the results.", "structure": {"cell": {"a": 8.699, "c": 4.23}, "sites": [["La", "3f", 0.4109, 0, 0], ["La", "3g", 0.7653, 0, 0.5], ["Ru", "1a", 0, 0, 0], ["Sb", "2d", "1/3", "2/3", 0.5]], "relaxed_in": "r²SCAN+rVV10", "starting_structure": "a calculated one from the Alexandria database"}, "values": {"filled_shells": {"La 5d": {"electrons_per_atom": 2.2, "centre_eV": -1.65, "lower_mark_eV": -4.3, "upper_mark_eV": -0.2}, "La 4f": {"electrons_per_atom": 0.2, "centre_eV": -1.36, "lower_mark_eV": -2.8, "upper_mark_eV": -0.2}, "Ru 4d": {"electrons_per_atom": 7.4, "centre_eV": -1.97, "lower_mark_eV": -2.6, "upper_mark_eV": -1.3}, "Sb 5s": {"electrons_per_atom": 1.5, "centre_eV": -9.25, "lower_mark_eV": -9.5, "upper_mark_eV": -8.7}, "Sb 5p": {"electrons_per_atom": 3.6, "centre_eV": -2.57, "lower_mark_eV": -3.4, "upper_mark_eV": -1.3}}, "states_at_the_fermi_level_per_eV_per_atom": 0.78, "mean_states_per_eV_per_atom_in_ranges_from_the_fermi_level": {"−1.5 to 0 eV": 0.65, "−0.3 to 0 eV": 0.95, "0 to 0.3 eV": 0.92, "0 to 1.5 eV": 1.16}, "shares_at_the_fermi_level_percent": {"La 5d": 71, "La 4f": 7, "Ru 4d": 6, "Sb 5p": 3, "the rest": 13}, "states_at_the_fermi_level_per_eV_per_atom_of_its_element": {"La 5d": 0.84, "La 4f": 0.077, "Ru 4d": 0.41, "Sb 5s": 0.016, "Sb 5p": 0.1}}, "ground_state": {"method": "r²SCAN+rVV10", "program": "our DFT code", "energy_above_hull_meV_per_atom": 56, "magnetic_order": "ferromagnetic"}, "notes_on_the_results": {"notes": ["Within 1.5 eV of the Fermi level the density of states, per eV and atom and averaged over about 0.1 eV, is highest (1.71) at the upper end of that range. Within 1.5 eV of the Fermi level it is lowest (0.17) at −1.25 eV.", "The remaining notes are on the crystal's structure and ground state.", "In its magnetic order, a distortion strains the crystal by up to 0.6% and shifts atoms by up to 0.06 Å, which is averaged out in the structure that is given."]}, "run_times": {"this_property": ["Our DFT code, r²SCAN+rVV10 single point with density of states (9 atoms, 225 k-points, 1,296-point k-mesh for the density of states, spin-polarised): 3.2 min on 16 vCPUs (AMD EPYC)."]}}